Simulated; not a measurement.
{"formula": "RbPdPu2S4", "space_group": "Cmcm", "property": "electric field gradients and quadrupole couplings", "method": {"name": "r²SCAN", "program": "dft", "known_error": "In our tests on 74 crystals, none a known magnet or with a U, 83 quadrupole couplings lay typically 10% from the measured ones, but small ones can be far off, and in four salts with nearly degenerate d orbitals Fe's Mössbauer splittings were mostly 1.6 to 3 times too large."}, "notes": ["The gradients are for atoms at rest. Vzz is the tensor's principal value of largest size. A coupling is the size of eQVzz/h, for the isotope's tabulated quadrupole moment Q (Stone, IAEA, INDC(NDS)-0833, 2021). A site's number counts its element's sites in the structure's order.", "Spin–orbit coupling is left out, which can move the gradients at and beside Pu. In our tests it moved some heavy elements' by next to nothing, and Bi's in Bi₂Se₃ by over half.", "The gradients are those of the magnetic state, whose order, uneven filling of the orbitals or slight distortion can give a site a gradient or an asymmetry that the structure's symmetry forbids. Where it makes a site's atoms differ, the largest is given. An NQR line leaves out the hyperfine field of that order, which would split it.", "The remaining notes are on the crystal's structure and ground state.", "A partly filled 5f shell has several states in r²SCAN, and a calculation can end in one that is up to 0.1 eV per atom above the lowest, with another gap and another ranking of the magnetic orders. In our tests, r²SCAN's volumes for metals with moments on plutonium ran from 6% too small to 10% too large.", "The ground state's moments on plutonium are the spins alone, without the orbital moments that spin–orbit coupling brings. The real moments on plutonium, and their order, may be quite different, and in many such metals they vanish.", "DFT can miss strong correlation in the 5f bands of plutonium, so the real states at the Fermi level may be quite different.", "r²SCAN can give a metal moments that are too large, or that the real one lacks, and can choose the wrong order."], "caution": "Some of these results are doubtful; see the notes after them.", "values": {"sites": {"Rb": {"Vzz_1e21_V_per_m2": -1.97, "asymmetry": 0.15, "Vzz_axis": "along b", "isotope": "87Rb", "quadrupole_coupling_size_MHz": 6.36, "highest_NQR_line_MHz": 3.19}, "Pd": {"Vzz_1e21_V_per_m2": null}, "Pu": {"Vzz_1e21_V_per_m2": null}, "S1": {"Vzz_1e21_V_per_m2": -1.74, "asymmetry": 0.71, "isotope": "33S", "quadrupole_coupling_size_MHz": 2.93, "highest_NQR_line_MHz": 1.58}, "S2": {"Vzz_1e21_V_per_m2": 6.41, "asymmetry": 0.66, "isotope": "33S", "quadrupole_coupling_size_MHz": 10.8, "highest_NQR_line_MHz": 5.76}, "S3": {"Vzz_1e21_V_per_m2": 4.64, "asymmetry": 0.17, "isotope": "33S", "quadrupole_coupling_size_MHz": 7.79, "highest_NQR_line_MHz": 3.91}}}, "structure": {"cell": {"a": 4.037, "b": 14.004, "c": 13.948}, "sites": [["Rb", "4c", 0, 0.1101, 0.25], ["Pd", "4c", 0, 0.8385, 0.25], ["Pu", "8f", 0, 0.3667, 0.0637], ["S", "4a", 0, 0, 0], ["S", "4c", 0, 0.4303, 0.25], ["S", "8f", 0, 0.2617, 0.6045]], "relaxed_in": "r²SCAN", "starting_structure": "a calculated one from the Alexandria database"}, "ground_state": {"method": "r²SCAN", "program": "dft", "energy_above_hull_meV_per_atom": 26, "magnetic_order": "ferrimagnetic", "kind_of_order_is_decided_in_this_method": false}, "notes_on_the_results": {"notes": ["In 10²¹ V/m², Vzz comes out as +1.25 (asymmetry 0.94) at Pd. That isn't given as a value, since it's what is left of large parts that cancel, on which our codes have disagreed.", "In 10²¹ V/m², Vzz comes out as −14.6 (asymmetry 0.97) at Pu. That isn't given as a value, since the f shell may be partly filled, and this calculation can't be relied on for which of its orbitals are filled.", "At S1, S2 and S3, a coarser mesh of k-points may change the gradient by up to a quarter, or by 0.04 × 10²¹ V/m² where it is small.", "Where the asymmetry is near 1, Vzz's sign and axis say little.", "The remaining notes are on the crystal's structure and ground state.", "The magnetic order is undecided, since the lowest states are too close to rank with confidence.", "Spin–orbit coupling takes the ground state's density of states at the Fermi level from 0.57 to 0.78 per eV per atom. So large a change may come from a sharp peak, and is then unreliable."]}, "run_times": {"this_property": ["r²SCAN single point with electric field gradients (16 atoms, 576 k-points, spin-polarised): 5.7 min on 32 vCPUs (AMD EPYC).", "r²SCAN single point with electric field gradients (16 atoms, 240 k-points, spin-polarised): 7.6 min on 16 vCPUs (Intel Xeon).", "Together these used 5.1 vCPU-hours."]}}